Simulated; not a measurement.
{"series": "Ions by the loss of PF3 from M(PF3)2, in the gas", "what_changes": "the central atom, M", "about": "These values are gathered from the members' own records, and the series may have further members that aren't given here. A pair of members is compared in the methods that have both. The methods disagree on it if two put it in opposite orders, each by more than any stated margin, and it's otherwise too close to tell if one is within that margin. Signs are counted likewise. A percentage is null where the mean size is within the margin. Agreement between methods doesn't show that they're right.", "quantities": [{"quantity": "the threshold at 0 K of dissociative attachment, with the electron on what is lost, in eV", "methods_and_checks": ["A threshold is the least energy that an electron has to bring for the parts at rest, with no barrier or resonance calculated, and a negative one means that the step gives out energy. Single points in PySCF, in a triple-zeta basis with diffuse functions (quadruple zeta for CCSD(T)), on ωB97X-D3(BJ) structures, with a shared spin–orbit shift and, unless the value is vertical, zero-point energy. A member may never have been made. Each ion has the lowest form that any start reached. Other isomers weren't searched for, and may lie lower. Thresholds of attachment aren't checked against measurements."], "members": [{"member": "e⁻ + Cr(PF3)2 → Cr(PF3) + PF3⁻", "note": "In the reference determinant of B2GP-PLYP-D3(BJ), Cr(PF3)2 is a mixture of spins (⟨S²⟩ is 6.56, against 6.00 for a pure quintet), which makes B2GP-PLYP-D3(BJ) less sure.", "ωB97M-V": 0.67, "PBE0-D3(BJ)": 0.53, "r²SCAN-D4": 0.64, "B2GP-PLYP-D3(BJ)": 0.58}, {"member": "e⁻ + Mo(PF3)2 → Mo(PF3) + PF3⁻", "note": "The singlet of Mo(PF3)2 lies too close to its triplet to be sure of its spin. The septet of Mo(PF3) lies too close to its quintet to be sure of its spin.", "ωB97M-V": 1.84, "PBE0-D3(BJ)": 1.78, "r²SCAN-D4": 1.81, "B2GP-PLYP-D3(BJ)": 2.17}, {"member": "e⁻ + W(PF3)2 → W(PF3) + PF3⁻", "note": "The methods disagree on the spin of W(PF3): the septet is lower in ωB97M-V, by up to 0.08 eV. The relaxed W(PF3) is taken as the quintet in every method. The triplet of W(PF3) lies too close to its quintet to be sure of its spin.", "ωB97M-V": 2.03, "PBE0-D3(BJ)": 1.95, "r²SCAN-D4": 1.98, "B2GP-PLYP-D3(BJ)": 2.38}, {"member": "e⁻ + Fe(PF3)2 → Fe(PF3) + PF3⁻", "note": "The methods disagree on the form of Fe(PF3): another is lower in ωB97M-V, by up to 0.23 eV. The methods disagree on the spin of Fe(PF3): the triplet is lower in ωB97M-V, by up to 0.07 eV. The relaxed Fe(PF3) is taken as the quintet in every method. Its own record has more doubts.", "PBE0-D3(BJ)": 1.24, "r²SCAN-D4": 1.64, "B2GP-PLYP-D3(BJ)": 1.34}, {"member": "e⁻ + Ru(PF3)2 → Ru(PF3) + PF3⁻", "note": "The methods disagree on the spin of Ru(PF3)2: the singlet is lower in r²SCAN-D4 and B2GP-PLYP-D3(BJ), by up to 0.31 eV. The relaxed Ru(PF3)2 is taken as the triplet in every method.", "ωB97M-V": 1.88, "PBE0-D3(BJ)": 1.93, "r²SCAN-D4": 2.04, "B2GP-PLYP-D3(BJ)": 2.09}, {"member": "e⁻ + Co(PF3)2 → Co(PF3) + PF3⁻", "note": "The double hybrid lies 1.27 eV outside the other functionals' range for this value. Either side may be wrong, as where one determinant describes a species badly. In the reference determinant of B2GP-PLYP-D3(BJ), Co(PF3)2 is a mixture of spins (⟨S²⟩ is 1.59, against 0.75 for a pure doublet), which makes B2GP-PLYP-D3(BJ) less sure. Its own record has more doubts.", "ωB97M-V": 1.7, "PBE0-D3(BJ)": 1.71, "r²SCAN-D4": 1.85, "B2GP-PLYP-D3(BJ)": 0.43}, {"member": "e⁻ + Rh(PF3)2 → Rh(PF3) + PF3⁻", "ωB97M-V": 1.65, "PBE0-D3(BJ)": 1.79, "r²SCAN-D4": 1.98, "B2GP-PLYP-D3(BJ)": 1.95}, {"member": "e⁻ + Ir(PF3)2 → Ir(PF3) + PF3⁻", "ωB97M-V": 1.71, "PBE0-D3(BJ)": 1.85, "r²SCAN-D4": 1.94, "B2GP-PLYP-D3(BJ)": 1.98}, {"member": "e⁻ + Ni(PF3)2 → Ni(PF3) + PF3⁻", "ωB97M-V": 1.89, "PBE0-D3(BJ)": 1.89, "r²SCAN-D4": 2.11, "B2GP-PLYP-D3(BJ)": 2.17}, {"member": "e⁻ + Pd(PF3)2 → Pd(PF3) + PF3⁻", "ωB97M-V": 1.53, "PBE0-D3(BJ)": 1.54, "r²SCAN-D4": 1.64, "B2GP-PLYP-D3(BJ)": 1.72}, {"member": "e⁻ + Pt(PF3)2 → Pt(PF3) + PF3⁻", "ωB97M-V": 2.17, "PBE0-D3(BJ)": 2.17, "r²SCAN-D4": 2.21, "B2GP-PLYP-D3(BJ)": 2.3}]}, {"quantity": "the threshold at 0 K of dissociative ionisation, in eV", "methods_and_checks": ["A threshold is the least energy that an electron has to bring for the parts at rest, with no barrier or resonance calculated, and a negative one means that the step gives out energy. Single points in PySCF, in a triple-zeta basis with diffuse functions (quadruple zeta for CCSD(T)), on ωB97X-D3(BJ) structures, with a shared spin–orbit shift and, unless the value is vertical, zero-point energy. A member may never have been made. Each ion has the lowest form that any start reached. Other isomers weren't searched for, and may lie lower. The check that follows covers only the members that are marked as within it. On 16 measured thresholds of dissociative ionisation (of halomethanes, three hydrides and three carbonyls), ωB97M-V is off by a mean of 0.25 eV (2.1%), which passes the limit of 3% that was set beforehand, as do its trends."], "members": [{"member": "e⁻ + Cr(PF3)2 → Cr(PF3)⁺ + PF3 + 2 e⁻", "note": "In the reference determinant of B2GP-PLYP-D3(BJ), Cr(PF3)2 is a mixture of spins (⟨S²⟩ is 6.56, against 6.00 for a pure quintet), which makes B2GP-PLYP-D3(BJ) less sure.", "ωB97M-V": 6.25, "PBE0-D3(BJ)": 6.48, "r²SCAN-D4": 6.83, "B2GP-PLYP-D3(BJ)": 6.17}, {"member": "e⁻ + Mo(PF3)2 → Mo(PF3)⁺ + PF3 + 2 e⁻", "note": "The singlet of Mo(PF3)2 lies too close to its triplet to be sure of its spin.", "ωB97M-V": 7.52, "PBE0-D3(BJ)": 7.78, "r²SCAN-D4": 7.97, "B2GP-PLYP-D3(BJ)": 7.99}, {"member": "e⁻ + W(PF3)2 → W(PF3)⁺ + PF3 + 2 e⁻", "ωB97M-V": 8.36, "PBE0-D3(BJ)": 8.62, "r²SCAN-D4": 8.77, "B2GP-PLYP-D3(BJ)": 8.89}, {"member": "e⁻ + Fe(PF3)2 → Fe(PF3)⁺ + PF3 + 2 e⁻", "note": "In the reference determinant of B2GP-PLYP-D3(BJ), Fe(PF3)2 is a mixture of spins (⟨S²⟩ is 2.62, against 2.00 for a pure triplet), which makes B2GP-PLYP-D3(BJ) less sure.", "ωB97M-V": 7.35, "PBE0-D3(BJ)": 7.62, "r²SCAN-D4": 8.33, "B2GP-PLYP-D3(BJ)": 7.52}, {"member": "e⁻ + Rh(PF3)2 → Rh(PF3)⁺ + PF3 + 2 e⁻", "ωB97M-V": 9.05, "PBE0-D3(BJ)": 9.3, "r²SCAN-D4": 9.58, "B2GP-PLYP-D3(BJ)": 9.55}, {"member": "e⁻ + Ir(PF3)2 → Ir(PF3)⁺ + PF3 + 2 e⁻", "note": "ωB97M-V lies 0.33 eV outside the other functionals' range for this value, so the main value is unsure. In smaller compounds of transition metals where it did so, CCSD(T) usually lay towards the others. The spin–orbit shift, which is only rough for a transition metal's ions, is 0.32 eV for this value.", "ωB97M-V": 9.54, "PBE0-D3(BJ)": 9.87, "r²SCAN-D4": 10.08, "B2GP-PLYP-D3(BJ)": 10.08}, {"member": "e⁻ + Ni(PF3)2 → Ni(PF3)⁺ + PF3 + 2 e⁻", "ωB97M-V": 8.55, "PBE0-D3(BJ)": 8.75, "r²SCAN-D4": 9.62, "B2GP-PLYP-D3(BJ)": 10.18}, {"member": "e⁻ + Pd(PF3)2 → Pd(PF3)⁺ + PF3 + 2 e⁻", "ωB97M-V": 9.56, "PBE0-D3(BJ)": 9.76, "r²SCAN-D4": 10.01, "B2GP-PLYP-D3(BJ)": 10.05}, {"member": "e⁻ + Pt(PF3)2 → Pt(PF3)⁺ + PF3 + 2 e⁻", "note": "ωB97M-V lies 0.31 eV outside the other functionals' range for this value, so the main value is unsure. In smaller compounds of transition metals where it did so, CCSD(T) usually lay towards the others.", "ωB97M-V": 10.31, "PBE0-D3(BJ)": 10.62, "r²SCAN-D4": 10.86, "B2GP-PLYP-D3(BJ)": 10.83}], "agreement": {"margin": 0.05, "all methods": {"on_each_member's_sign": {"agree": 9, "disagree": 0}, "on_each_pair's_order": {"agree": 31, "disagree": 4, "too_close_to_tell": 1}}, "PBE0-D3(BJ) against ωB97M-V": {"on_each_member's_sign": {"agree": 9, "disagree": 0}, "on_each_pair's_order": {"agree": 35, "disagree": 0, "too_close_to_tell": 1}, "mean_difference": 0.257, "mean_absolute_difference_as_percent_of_the_mean_size": 3.0, "mean_absolute_difference_in_changes_between_members_as_percent_of_their_mean_size": 3.4}, "r²SCAN-D4 against ωB97M-V": {"on_each_member's_sign": {"agree": 9, "disagree": 0}, "on_each_pair's_order": {"agree": 33, "disagree": 1, "too_close_to_tell": 2}, "mean_difference": 0.618, "mean_absolute_difference_as_percent_of_the_mean_size": 7.3, "mean_absolute_difference_in_changes_between_members_as_percent_of_their_mean_size": 16.3}, "B2GP-PLYP-D3(BJ) against ωB97M-V": {"on_each_member's_sign": {"agree": 9, "disagree": 0}, "on_each_pair's_order": {"agree": 32, "disagree": 3, "too_close_to_tell": 1}, "mean_difference": 0.53, "mean_absolute_difference_as_percent_of_the_mean_size": 6.4, "mean_absolute_difference_in_changes_between_members_as_percent_of_their_mean_size": 29.3}}}, {"quantity": "the threshold at 0 K of dissociative attachment, with the electron on what remains, in eV", "methods_and_checks": ["A threshold is the least energy that an electron has to bring for the parts at rest, with no barrier or resonance calculated, and a negative one means that the step gives out energy. Single points in PySCF, in a triple-zeta basis with diffuse functions (quadruple zeta for CCSD(T)), on ωB97X-D3(BJ) structures, with a shared spin–orbit shift and, unless the value is vertical, zero-point energy. A member may never have been made. Each ion has the lowest form that any start reached. Other isomers weren't searched for, and may lie lower. Thresholds of attachment aren't checked against measurements."], "members": [{"member": "e⁻ + Cr(PF3)2 → Cr(PF3)⁻ + PF3", "note": "In the reference determinant of B2GP-PLYP-D3(BJ), Cr(PF3)2 is a mixture of spins (⟨S²⟩ is 6.56, against 6.00 for a pure quintet), which makes B2GP-PLYP-D3(BJ) less sure.", "ωB97M-V": -0.5, "PBE0-D3(BJ)": -0.31, "r²SCAN-D4": -0.17, "B2GP-PLYP-D3(BJ)": -0.4}, {"member": "e⁻ + Mo(PF3)2 → Mo(PF3)⁻ + PF3", "note": "The methods disagree on the spin of Mo(PF3)⁻: the sextet is lower in PBE0-D3(BJ) and r²SCAN-D4, by up to 0.21 eV. The relaxed Mo(PF3)⁻ is taken as the quartet in every method. The singlet of Mo(PF3)2 lies too close to its triplet to be sure of its spin. Its own record has more doubts.", "ωB97M-V": 0.46, "PBE0-D3(BJ)": 0.71, "r²SCAN-D4": 0.77, "B2GP-PLYP-D3(BJ)": 0.94}, {"member": "e⁻ + W(PF3)2 → W(PF3)⁻ + PF3", "note": "The methods disagree on the spin of W(PF3)⁻: the quartet is lower in PBE0-D3(BJ), by up to 0.03 eV. The relaxed W(PF3)⁻ is taken as the doublet in every method. In the reference determinant of B2GP-PLYP-D3(BJ), W(PF3)⁻ is a mixture of spins (⟨S²⟩ is 1.01, against 0.75 for a pure doublet), which makes B2GP-PLYP-D3(BJ) less sure.", "ωB97M-V": 0.09, "PBE0-D3(BJ)": 0.46, "r²SCAN-D4": 0.49, "B2GP-PLYP-D3(BJ)": 0.32}, {"member": "e⁻ + Fe(PF3)2 → Fe(PF3)⁻ + PF3", "note": "In the reference determinant of B2GP-PLYP-D3(BJ), Fe(PF3)2 is a mixture of spins (⟨S²⟩ is 2.62, against 2.00 for a pure triplet), which makes B2GP-PLYP-D3(BJ) less sure. In the reference determinant of B2GP-PLYP-D3(BJ), Fe(PF3)⁻ is a mixture of spins (⟨S²⟩ is 4.43, against 3.75 for a pure quartet), which makes B2GP-PLYP-D3(BJ) less sure.", "ωB97M-V": -0.02, "PBE0-D3(BJ)": 0.12, "r²SCAN-D4": 0.45, "B2GP-PLYP-D3(BJ)": 0.14}, {"member": "e⁻ + Rh(PF3)2 → Rh(PF3)⁻ + PF3", "ωB97M-V": 0.18, "PBE0-D3(BJ)": 0.3, "r²SCAN-D4": 0.33, "B2GP-PLYP-D3(BJ)": -0.08}, {"member": "e⁻ + Ir(PF3)2 → Ir(PF3)⁻ + PF3", "note": "The triplet of Ir(PF3)⁻ lies too close to its singlet to be sure of its spin.", "ωB97M-V": 0.41, "PBE0-D3(BJ)": 0.5, "r²SCAN-D4": 0.54, "B2GP-PLYP-D3(BJ)": 0.2}, {"member": "e⁻ + Ni(PF3)2 → Ni(PF3)⁻ + PF3", "ωB97M-V": 0.87, "PBE0-D3(BJ)": 0.85, "r²SCAN-D4": 0.89, "B2GP-PLYP-D3(BJ)": 0.78}, {"member": "e⁻ + Pd(PF3)2 → Pd(PF3)⁻ + PF3", "ωB97M-V": 0.65, "PBE0-D3(BJ)": 0.62, "r²SCAN-D4": 0.6, "B2GP-PLYP-D3(BJ)": 0.65}, {"member": "e⁻ + Pt(PF3)2 → Pt(PF3)⁻ + PF3", "ωB97M-V": 0.62, "PBE0-D3(BJ)": 0.66, "r²SCAN-D4": 0.62, "B2GP-PLYP-D3(BJ)": 0.64}], "agreement": {"margin": 0.05, "all methods": {"on_each_member's_sign": {"agree": 7, "disagree": 1, "too_close_to_tell": 1}, "on_each_pair's_order": {"agree": 27, "disagree": 6, "too_close_to_tell": 3}}, "PBE0-D3(BJ) against ωB97M-V": {"on_each_member's_sign": {"agree": 8, "disagree": 0, "too_close_to_tell": 1}, "on_each_pair's_order": {"agree": 30, "disagree": 2, "too_close_to_tell": 4}, "mean_difference": 0.128, "mean_absolute_difference_as_percent_of_the_mean_size": 32.9, "mean_absolute_difference_in_changes_between_members_as_percent_of_their_mean_size": 31.3}, "r²SCAN-D4 against ωB97M-V": {"on_each_member's_sign": {"agree": 8, "disagree": 0, "too_close_to_tell": 1}, "on_each_pair's_order": {"agree": 28, "disagree": 4, "too_close_to_tell": 4}, "mean_difference": 0.196, "mean_absolute_difference_as_percent_of_the_mean_size": 48.9, "mean_absolute_difference_in_changes_between_members_as_percent_of_their_mean_size": 46.2}, "B2GP-PLYP-D3(BJ) against ωB97M-V": {"on_each_member's_sign": {"agree": 7, "disagree": 1, "too_close_to_tell": 1}, "on_each_pair's_order": {"agree": 28, "disagree": 6, "too_close_to_tell": 2}, "mean_difference": 0.0478, "mean_absolute_difference_as_percent_of_the_mean_size": 40.8, "mean_absolute_difference_in_changes_between_members_as_percent_of_their_mean_size": 55.3}}}]}